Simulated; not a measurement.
{"series": "TiBr4* → TiBr3* + Br*, on the clean faces of conductors", "what_changes": "the face", "about": "These values are gathered from the members' own records, and the series may have further members that aren't given here. A pair of members is compared in the methods that have both. The methods disagree on it if two put it in opposite orders, each by more than any stated margin, and it's otherwise too close to tell if one is within that margin. Signs are counted likewise. A percentage is null where the mean size is within the margin. Agreement between methods doesn't show that they're right.", "quantities": [{"quantity": "the reaction's energy, in eV", "methods_and_checks": ["Plane-wave PAW DFT. rev-vdW-DF2 made the structures and vibrations, from starts that learned potentials proposed, and r²SCAN+rVV10, optB88-vdW and RPBE are single points on those structures. optB88-vdW is close kin to rev-vdW-DF2, so their agreement shows little, and RPBE has no dispersion, so it binds large fragments too weakly. A star marks what is adsorbed. Each fragment is alone in its cell on a clean face, where a film that grows is crowded and rough. Energies are electronic, with no zero-point energy unless they say so. Against 9 binding energies of H, O and small molecules on Ru, Rh and Ir, derived from measurements, the mean absolute error was 0.33 eV (29% of the mean size) in rev-vdW-DF2, 0.49 (43%) in r²SCAN+rVV10, 0.33 (29%) in optB88-vdW and 0.29 (25%) in RPBE. In rev-vdW-DF2, all of them were too strong. RPBE's error is mostly that of NH₃ and two alkanes, which it binds too weakly or not at all. In rev-vdW-DF2, 7 differences between them of over 0.2 eV (0.61 on average) were 25% off, and 100% had the right sign. So rev-vdW-DF2 missed our pass mark (0.2 eV and 25%, with differences under 50% off and 85% right in sign). Trends between faces are barely tested. No measured case had a halogen, a precursor or a large ligand, or was on Mo or a compound. In all 26 whole reactions that were checked against tabulated enthalpies (of metal halides, carbonyls and RuO₄), all four methods put the way from the gaseous precursor to the film too far uphill, by a mean 1.6 to 1.9 eV a molecule (47% to 57% of the mean size). Their spread doesn't show this error, and how it's shared among the steps is unknown."], "members": [{"member": "Al₃Ti(110)", "note": "TiBr4* has a moment in r²SCAN+rVV10 that differs from rev-vdW-DF2's by over 2 μB, so that energy may include the slab's own magnetism. TiBr4* had the program's warning on its electronic state: unconfirmed state. TiBr3* has a moment in r²SCAN+rVV10 that differs from rev-vdW-DF2's by over 2 μB, so that energy may include the slab's own magnetism. TiBr3* had the program's warning on its electronic state: unconfirmed state.", "rev-vdW-DF2": 0.18, "r²SCAN+rVV10": 0.13, "optB88-vdW": 0.18, "RPBE": 0.01}, {"member": "C49-TiSi₂(021)", "note": "TiBr4* is taken as it lands from the gas, with no full bond from its Ti to the slab. A form with one may be much lower, and may be the one in which it lands on another face. TiBr3* moves an atom of the slab by 1.33 Å, so it doesn't simply lie on the face as that was cut.", "rev-vdW-DF2": -1.57, "r²SCAN+rVV10": -1.75, "optB88-vdW": -1.42, "RPBE": -0.56}, {"member": "C54-TiSi₂(111)", "rev-vdW-DF2": -0.23, "r²SCAN+rVV10": -0.18, "optB88-vdW": -0.14, "RPBE": -0.25}, {"member": "C54-TiSi₂(131)", "rev-vdW-DF2": -0.84, "r²SCAN+rVV10": -0.89, "optB88-vdW": -0.96, "RPBE": -1.28}, {"member": "TiN(100)", "rev-vdW-DF2": 0.78, "r²SCAN+rVV10": 0.65, "optB88-vdW": 0.74, "RPBE": 0.48}, {"member": "TiSi(210)", "rev-vdW-DF2": -0.24, "r²SCAN+rVV10": -0.33, "optB88-vdW": -0.29, "RPBE": -0.53}, {"member": "γ-TiAl(110)", "note": "TiBr3* has a moment, but r²SCAN+rVV10 would make the whole slab a magnet. So that method ran without spin, and its energy includes rev-vdW-DF2's change with spin, of -0.00 eV. TiBr3* has a moment in RPBE that differs from rev-vdW-DF2's by over 2 μB, so that energy may include the slab's own magnetism.", "rev-vdW-DF2": 0.27, "r²SCAN+rVV10": 0.34, "optB88-vdW": 0.27, "RPBE": 0.1}], "agreement": {"margin": 0.05, "all methods but RPBE": {"on_each_member's_sign": {"agree": 7, "disagree": 0}, "on_each_pair's_order": {"agree": 20, "disagree": 0, "too_close_to_tell": 1}}, "all methods": {"on_each_member's_sign": {"agree": 6, "disagree": 0, "too_close_to_tell": 1}, "on_each_pair's_order": {"agree": 18, "disagree": 1, "too_close_to_tell": 2}}, "r²SCAN+rVV10 against rev-vdW-DF2": {"on_each_member's_sign": {"agree": 7, "disagree": 0}, "on_each_pair's_order": {"agree": 20, "disagree": 0, "too_close_to_tell": 1}, "mean_difference": -0.0543, "mean_absolute_difference_as_percent_of_the_mean_size": 15.1, "mean_absolute_difference_in_changes_between_members_as_percent_of_their_mean_size": 11.9}, "optB88-vdW against rev-vdW-DF2": {"on_each_member's_sign": {"agree": 7, "disagree": 0}, "on_each_pair's_order": {"agree": 20, "disagree": 0, "too_close_to_tell": 1}, "mean_difference": 0.00429, "mean_absolute_difference_as_percent_of_the_mean_size": 10.9, "mean_absolute_difference_in_changes_between_members_as_percent_of_their_mean_size": 11.7}, "RPBE against rev-vdW-DF2": {"on_each_member's_sign": {"agree": 6, "disagree": 0, "too_close_to_tell": 1}, "on_each_pair's_order": {"agree": 18, "disagree": 1, "too_close_to_tell": 2}, "mean_difference": -0.0543, "mean_absolute_difference_as_percent_of_the_mean_size": 58.4, "mean_absolute_difference_in_changes_between_members_as_percent_of_their_mean_size": 51.9}}}, {"quantity": "the barrier, as the rise from the reactants to the highest of them, the top and the products, in eV", "methods_and_checks": ["Plane-wave PAW DFT. rev-vdW-DF2 made the structures and vibrations, from starts that learned potentials proposed, and r²SCAN+rVV10, optB88-vdW and RPBE are single points on those structures. optB88-vdW is close kin to rev-vdW-DF2, so their agreement shows little, and RPBE has no dispersion, so it binds large fragments too weakly. A star marks what is adsorbed. Each fragment is alone in its cell on a clean face, where a film that grows is crowded and rough. Energies are electronic, with no zero-point energy unless they say so. Against 15 barriers of small molecules on Ru, Rh, Ir and NiAl, derived from measurements (three are those of functionals that match molecular beams, one of them RPBE), the mean absolute error was 0.41 eV (46% of the mean size) in rev-vdW-DF2, 0.50 (55%) in r²SCAN+rVV10, 0.35 (39%) in optB88-vdW and 0.16 (18%) in RPBE. On average rev-vdW-DF2 put the 7 from the gas 0.56 eV (77%) too low, the 5 splittings on the surface 0.29 eV (31%) too low and the 3 recombinations 0.28 eV (22%) too high. In rev-vdW-DF2, 29 differences between them of over 0.2 eV (0.87 on average) were 58% off, and 86% had the right sign. So rev-vdW-DF2 missed our pass mark (0.2 eV and 25%, with differences under 50% off and 85% right in sign). RPBE met it. Trends between faces are barely tested. No measured case had a halogen, a precursor or a large ligand, or was on Mo or a silicide. In all 26 whole reactions that were checked against tabulated enthalpies (of metal halides, carbonyls and RuO₄), all four methods put the way from the gaseous precursor to the film too far uphill, by a mean 1.6 to 1.9 eV a molecule (47% to 57% of the mean size). Their spread doesn't show this error, and how it's shared among the steps is unknown."], "members": [{"member": "Al₃Ti(110)", "note": "In DFT a rough band between a minimum of the reactants and one of the products showed no saddle above both, so the top is the highest minimum on it. TiBr4* has a moment in r²SCAN+rVV10 that differs from rev-vdW-DF2's by over 2 μB, so that energy may include the slab's own magnetism. TiBr4* had the program's warning on its electronic state: unconfirmed state. TiBr3* has a moment in r²SCAN+rVV10 that differs from rev-vdW-DF2's by over 2 μB, so that energy may include the slab's own magnetism. TiBr3* had the program's warning on its electronic state: unconfirmed state. The top has a moment in r²SCAN+rVV10 that differs from rev-vdW-DF2's by over 2 μB, so that energy may include the slab's own magnetism.", "rev-vdW-DF2": 0.28, "r²SCAN+rVV10": 0.24, "optB88-vdW": 0.27, "RPBE": 0.21}, {"member": "C49-TiSi₂(021)", "note": "The reactants are still whole on both sides of this saddle, so it only changes how they're bound. TiBr4* is taken as it lands from the gas, with no full bond from its Ti to the slab. A form with one may be much lower, and may be the one in which it lands on another face. TiBr3* moves an atom of the slab by 1.33 Å, so it doesn't simply lie on the face as that was cut.", "rev-vdW-DF2": 0.06, "r²SCAN+rVV10": 0.05, "optB88-vdW": 0.07, "RPBE": 0.31}, {"member": "C54-TiSi₂(111)", "rev-vdW-DF2": 0.22, "r²SCAN+rVV10": 0.26, "optB88-vdW": 0.23, "RPBE": 0.14}, {"member": "C54-TiSi₂(131)", "note": "On PET-MAD the molecule broke as it landed in 65 of 112 tries, so it probably also has a faster way to split than this one.", "rev-vdW-DF2": 0.26, "r²SCAN+rVV10": 0.33, "optB88-vdW": 0.21, "RPBE": 0.08}, {"member": "TiN(100)", "rev-vdW-DF2": 0.98, "r²SCAN+rVV10": 1.04, "optB88-vdW": 0.96, "RPBE": 0.89}, {"member": "TiSi(210)", "rev-vdW-DF2": 0.13, "r²SCAN+rVV10": 0.05, "optB88-vdW": 0.08, "RPBE": 0.0}, {"member": "γ-TiAl(110)", "note": "TiBr3* has a moment, but r²SCAN+rVV10 would make the whole slab a magnet. So that method ran without spin, and its energy includes rev-vdW-DF2's change with spin, of -0.00 eV. TiBr3* has a moment in RPBE that differs from rev-vdW-DF2's by over 2 μB, so that energy may include the slab's own magnetism.", "rev-vdW-DF2": 0.38, "r²SCAN+rVV10": 0.44, "optB88-vdW": 0.37, "RPBE": 0.29}], "agreement": {"margin": 0.05, "all methods but RPBE": {"on_each_member's_sign": {"agree": 5, "disagree": 0, "too_close_to_tell": 2}, "on_each_pair's_order": {"agree": 17, "disagree": 1, "too_close_to_tell": 3}}, "all methods": {"on_each_member's_sign": {"agree": 5, "disagree": 0, "too_close_to_tell": 2}, "on_each_pair's_order": {"agree": 13, "disagree": 6, "too_close_to_tell": 2}}, "r²SCAN+rVV10 against rev-vdW-DF2": {"on_each_member's_sign": {"agree": 5, "disagree": 0, "too_close_to_tell": 2}, "on_each_pair's_order": {"agree": 17, "disagree": 0, "too_close_to_tell": 4}, "mean_difference": 0.0143, "mean_absolute_difference_as_percent_of_the_mean_size": 15.6, "mean_absolute_difference_in_changes_between_members_as_percent_of_their_mean_size": 21.7}, "optB88-vdW against rev-vdW-DF2": {"on_each_member's_sign": {"agree": 7, "disagree": 0}, "on_each_pair's_order": {"agree": 17, "disagree": 0, "too_close_to_tell": 4}, "mean_difference": -0.0171, "mean_absolute_difference_as_percent_of_the_mean_size": 6.9, "mean_absolute_difference_in_changes_between_members_as_percent_of_their_mean_size": 9.3}, "RPBE against rev-vdW-DF2": {"on_each_member's_sign": {"agree": 6, "disagree": 0, "too_close_to_tell": 1}, "on_each_pair's_order": {"agree": 14, "disagree": 4, "too_close_to_tell": 3}, "mean_difference": -0.0557, "mean_absolute_difference_as_percent_of_the_mean_size": 38.5, "mean_absolute_difference_in_changes_between_members_as_percent_of_their_mean_size": 42.8}}}]}